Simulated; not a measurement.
{"formula": "AmO2(IO3)2", "space_group": "P2_1/c", "property": "relaxed structure and formation energy", "method": {"name": "r²SCAN+rVV10", "program": "dft", "known_error": "On compounds of Pa to Cm in our tests, with or without rVV10, it missed over 50 measured formation enthalpies by 0.07 to 0.08 eV per atom and 147 volumes by 2.2% on average."}, "notes": ["DFT took every step of the relaxation. No distortion of lower symmetry was looked for, except any that an order of spins or orbitals brings, so the crystal may be unstable against one.", "The values with spin–orbit coupling rest on a further run, with no atom moved and the spins started along c. All the others leave it out. With Pa to Cm we haven't tested the coupling's effect on the formation energy against measurement, and it can differ much between functionals and between programs.", "The hull is built from a list of measured and predicted phases of these elements, in the same method. Most of those were relaxed by a learned potential and then loosely by DFT, which in a few left the potential's cell as it was.", "In our tests the cohesive energies of Th to Cm missed by up to 1 eV per atom.", "The density takes Am's mass number as 243.", "A label such as O1 counts that element's sites, in the structure's order.", "Our list of phases has no other structure of this formula, so none was compared.", "Nearly all the compounds of Am from which the hull is built are copies of like elements' compounds, so a missing competing phase is likelier than usual.", "A partly filled 5f shell has several states in r²SCAN, and a calculation can end in one that is up to 0.1 eV per atom above the lowest, with another gap and another ranking of the magnetic orders. In our tests against measurement, r²SCAN bound trivalent americium too weakly, by about 0.8 eV for each Am atom, and tetravalent by 0.4. So it can make americium divalent where it really isn't.", "The moments on americium are the spins alone, without the orbital moment. In trivalent americium, the usual kind, the orbital moment cancels the spin, so americium may really have no moment.", "Americium has no stable isotope, so this crystal is radioactive.", "Its gap is called direct or indirect in the zone of the magnetic cell, which is twice as large as the crystal's primitive cell and folds its bands. r²SCAN puts the filled 5f levels of americium too high and the empty ones too low, so the real gap may be much wider than r²SCAN's, as it was by 1.5 to 2 eV in our tests of three dioxides.", "With spin–orbit coupling a gap in r²SCAN+rVV10 is usually too narrow, so it needn't be nearer the real one than the gap without.", "r²SCAN+rVV10 can choose the wrong magnetic order, or give one to a crystal that really has none."], "caution": "Some of these results are doubtful; see the notes after them.", "values": {"formation_energy_eV_per_atom": -1.061, "energy_above_hull_meV_per_atom": 16, "cohesive_energy_eV_per_atom": 3.64, "band_gap_eV": 1.85, "gap_is_direct": false, "least_direct_gap_eV": 1.9, "density_g_per_cm3": 6.06, "volume_Å3_per_atom": 15.56, "magnetic_order": "antiferromagnetic", "kind_of_order_is_decided_in_this_method": true, "net_moment_μB_per_formula_unit": 0.0, "formation_energy_with_spin_orbit_eV_per_atom": -1.099, "band_gap_with_spin_orbit_eV": 1.72, "dimensions_of_bonding": 3, "is_polar": false, "nearest_neighbours_Å": {"Am–O": 1.73, "I–O": 1.8}, "neighbours": {"Am": "8 O (2 at 1.73 and 6 at 2.39 to 2.49 Å, the nearest two 180° apart) [distorted AmO₈ hexagonal bipyramid]", "I": "5 O (3 at 1.80 to 1.85 and 2 at 2.49 Å) [IO₃ trigonal pyramid]", "O1": "2 I at 1.84 and 2.49 Å and 1 Am at 2.49 Å", "O2": "1 Am at 1.73 Å", "O3": "1 I at 1.85 Å and 2 Am at 2.39 and 2.44 Å", "O4": "2 I at 1.80 and 2.49 Å (138° apart)"}, "lowest_mixture_of_other_formulas": [{"formula": "Am(IO3)4", "space_group": "P2/c", "share_of_atoms": 0.773, "formation_energy_eV_per_atom": -0.824, "structure_is_by_analogy": true}, {"formula": "AmO2", "space_group": "Fm-3m", "share_of_atoms": 0.136, "formation_energy_eV_per_atom": -3.181}, {"formula": "O2", "space_group": "C2/m", "share_of_atoms": 0.091, "formation_energy_eV_per_atom": -0.068, "structure_is_from": "the Materials Project"}], "energy_above_that_mixture_meV_per_atom": 16}, "structure": {"cell": {"a": 4.2, "b": 17.04, "c": 5.418, "beta": 117.98}, "sites": [["Am", "2a", 0, 0, 0], ["I", "4e", 0.4256, 0.1632, 0.759], ["O", "4e", 0.1423, 0.6327, 0.7206], ["O", "4e", 0.1872, 0.045, 0.3247], ["O", "4e", 0.44, 0.0653, 0.9125], ["O", "4e", 0.4047, 0.7185, 0.4216]], "relaxed_in": "r²SCAN+rVV10", "before_relaxation": {"source": "a guess, made by putting other elements into another crystal's structure, with its cell estimated from like compounds, by learned potentials and a fit to DFT's volumes", "space_group": "P2_1/c", "cell": {"a": 4.238, "b": 16.574, "c": 5.849, "beta": 116}, "sites": [["Am", "2a", 0, 0, 0], ["I", "4e", 0.406, 0.1611, 0.7308], ["O", "4e", 0.1628, 0.6306, 0.7404], ["O", "4e", 0.1774, 0.0522, 0.2937], ["O", "4e", 0.4225, 0.0636, 0.8903], ["O", "4e", 0.4568, 0.7263, 0.5002]]}}, "notes_on_the_results": {"notes": ["Through its 8 O, Am shares edges with 2 Am and 4 I. Through its 5 O, I shares edges with 2 Am, and corners with 4 I (I–O–I 138 to 151°).", "The formation energy is relative to double hcp Am (antiferromagnetic in r²SCAN+rVV10, unlike the real metal), solid I₂ and O₂ molecules.", "Its band edges weren't searched for again with spin–orbit coupling, so its gap with that may be too wide."]}, "run_times": {"relaxation_and_ground_state": ["r²SCAN+rVV10 single point, 33 runs (spin-polarised): from 22 s (22 atoms, 20 k-points, light settings) to 5.0 min (44 atoms, 72 k-points) on 16 vCPUs (Intel Xeon), summing to 50 min.", "r²SCAN+rVV10 single point, 4 runs (22 atoms, 20 k-points, light settings): from 71 s to 81 s (both of those: spin-polarised) on 4 vCPUs (Intel Xeon), summing to 5.1 min.", "r²SCAN+rVV10 relaxation, 4 runs (spin-polarised): from 70 s (22 atoms, 30 k-points, 2 steps) to 11 min (44 atoms, 12 k-points, 16 steps) on 16 vCPUs, summing to 19 min.", "r²SCAN+rVV10 single point with band energies, 4 runs (44 atoms, spin-polarised): from 55 s (10 k-points, bands at 13 k-points) to 6.5 min (72 k-points, bands at 45 k-points) on 16 vCPUs, summing to 18 min.", "r²SCAN+rVV10+SOC single point with band energies (44 atoms, 10 k-points, bands at 13 k-points): 20 min on 16 vCPUs (Intel Xeon).", "Together these used 29 vCPU-hours."]}}